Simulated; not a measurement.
{"formula": "ThBiSb", "space_group": "P4/nmm", "property": "Bader charges", "method": {"name": "r²SCAN+rVV10, with Bader's analysis of the density", "program": "our DFT code", "known_error": "In our tests on over 100 crystals, our DFT code's and VASP's mean charges of an element differed by 0.01 e in the median, and by about 0.3 e at most, in perchlorates, where our DFT code's match a calculation with all the electrons."}, "notes": ["A Bader charge is not an oxidation state: in a salt it's usually smaller, and in an alloy it also counts how the atoms share the space.", "Our own script averages the atoms' charges, and gives any maximum of the density on a bond between two like atoms of a non-metal or metalloid to those atoms.", "Electrons between the atoms, as in an electride, count as an atom's unless the density has a maximum there.", "The values leave out spin–orbit coupling."], "structure": {"origin_choice": 2, "cell": {"a": 4.475, "c": 9.198}, "sites": [["Th", "2c", 0.25, 0.25, 0.288], ["Bi", "2a", 0.75, 0.25, 0], ["Sb", "2c", 0.25, 0.25, 0.639]], "relaxed_in": "r²SCAN+rVV10", "starting_structure": "a calculated one from the Alexandria database"}, "values": {"mean_charges_e": {"Th": 1.74, "Bi": -0.47, "Sb": -1.27}, "mean_basin_volumes_Å3": {"Th": 24.5, "Bi": 30.9, "Sb": 36.7}}, "ground_state": {"method": "r²SCAN+rVV10", "program": "our DFT code", "energy_above_hull_meV_per_atom": 0, "magnetic_order": "none"}, "run_times": {"this_property": ["Our DFT code, r²SCAN+rVV10 single point with Bader charges (6 atoms, 486 k-points): 36 s on 4 vCPUs (Intel Xeon)."]}}